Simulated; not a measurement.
{"formula": "RbAg3Cd4F12", "space_group": "Im-3", "property": "relaxed structure and formation energy", "method": {"name": "r²SCAN", "program": "dft", "known_error": "On oxides and halides in our tests, it missed measured formation enthalpies by 0.07 eV per atom and volumes by 1% on average. Its competing phases and elements may have used any of our builds. Put on one zero, their energies agreed within 0.13 meV per atom in nine of ten, but about one magnetic run in fifty ended in another state."}, "notes": ["A learned potential took the relaxation's first steps, and DFT finished it. No distortion of lower symmetry was looked for, except any that an order of spins or orbitals brings, so the crystal may be unstable against one.", "The hull is built from a list of measured and predicted phases of these elements, in the same method. Most of those were relaxed by a learned potential and then loosely by DFT, which in a few left the potential's cell as it was.", "In our tests the cohesive energies of 22 transition metals missed by 0.4 eV per atom on average, and a compound carries its elements' errors in proportion.", "The formation energy is relative to bcc Rb, fcc Ag, hcp Cd and F₂ molecules.", "Our list of phases has no other structure of this formula, so none was compared.", "r²SCAN puts Cu's and Ag's filled d levels too high, so such a compound's gap is typically 1 to 2 eV too narrow, and can close."], "structure": {"cell": {"a": 8.517}, "sites": [["Rb", "2a", 0, 0, 0], ["Ag", "6b", 0, 0.5, 0.5], ["Cd", "8c", 0.25, 0.25, 0.25], ["F", "24g", 0, 0.1904, 0.2961]], "relaxed_in": "r²SCAN", "before_relaxation": {"source": "a calculated one from the Alexandria database", "space_group": "Im-3", "cell": {"a": 8.684}, "sites": [["Rb", "2a", 0, 0, 0], ["Ag", "6b", 0, 0.5, 0.5], ["Cd", "8c", 0.25, 0.25, 0.25], ["F", "24g", 0, 0.1893, 0.2959]]}}, "values": {"formation_energy_eV_per_atom": -2.118, "energy_above_hull_meV_per_atom": 30, "cohesive_energy_eV_per_atom": 3.33, "band_gap_eV": 1.55, "gap_is_direct": true, "least_direct_gap_eV": 1.55, "density_g_per_cm3": 5.84, "volume_Å3_per_atom": 15.45, "magnetic_order": "none", "dimensions_of_bonding": 3, "is_polar": false, "nearest_neighbours_Å": {"Cd–F": 2.22, "Ag–F": 2.38, "Rb–F": 3.0}, "neighbours": {"Rb": "12 F at 3.00 Å [RbF₁₂ icosahedron]", "Ag": "4 F at 2.38 Å [AgF₄ square, angles 86 to 94°]", "Cd": "6 F at 2.22 Å [CdF₆ octahedron]", "F": "2 Cd at 2.22 Å, 1 Ag at 2.38 Å and 1 Rb at 3.00 Å"}, "shortest_distances_of_other_pairs_Å": {"Rb–Cd": 3.69, "Ag–Cd": 3.69}, "lowest_mixture_of_other_formulas": [{"formula": "CdF2", "space_group": "Fm-3m", "share_of_atoms": 0.45, "formation_energy_eV_per_atom": -2.495, "structure_is_from": "the Materials Project"}, {"formula": "AgF", "space_group": "P6_3/mmc", "share_of_atoms": 0.3, "formation_energy_eV_per_atom": -1.159, "structure_is_from": "our own calculations"}, {"formula": "RbCdF3", "space_group": "Pm-3m", "share_of_atoms": 0.25, "formation_energy_eV_per_atom": -2.712, "structure_is_from": "the Materials Project"}], "energy_above_that_mixture_meV_per_atom": 30}, "notes_on_the_results": {"notes": ["Through its 4 F, Ag shares corners with 8 Cd. Through its 6 F, Cd shares corners with 6 Ag and 6 Cd (Cd–F–Cd 146°). That count leaves out Rb.", "The AgF in the mixture lies 20 meV per atom below a measured form, which is in space group Fm-3m (COD 9008598).", "No moments survive from a start with parallel spins.", "The band gap is direct, at Γ."]}, "run_times": {"relaxation_and_ground_state": ["The learned potential PET-MAD, first guess at the structure, which DFT may not use (20 atoms): 22 s on 4 vCPUs (Intel Xeon).", "r²SCAN single point, 2 runs (20 atoms): 10 s (5×5×5 k-mesh) and 13 s (3×3×3 k-mesh, spin-polarised) on 4 vCPUs (Intel Xeon).", "r²SCAN relaxation (20 atoms, 3×3×3 k-mesh, 4 steps): 14 s on 4 vCPUs (Intel Xeon).", "r²SCAN single point with band energies, 2 runs (20 atoms, 3×3×3 k-mesh): 10 s (bands at 2 k-points) and 15 s (bands at 21 k-points) on 4 vCPUs (Intel Xeon).", "Together these used 5.6 vCPU-minutes."]}}